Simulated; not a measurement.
{"material": "amorphous Si₀.₈Mg₀.₂O₁.₈ on 4H-SiC", "family": "amorphous insulators on GaN and silicon carbide", "design": {"channel": "4H-SiC", "host": "Si", "guest": "Mg", "share": 0.2, "nitrogen": 0}, "what": "one cell of amorphous Si₀.₈Mg₀.₂O₁.₈", "formula": "Mg8O72Si32", "method": "Quenched from the melt with the learned potential PET-MAD, which also gave the vibrations, and relaxed with its cell in r²SCAN (our DFT code). The gap with vibrations is from one snapshot, so its difference from the gap at rest is noisy. A gap is at Γ. It passes over one filled level for every 20 anions, and up to as many empty ones that are spread over fewer than ten atoms. The optical permittivity is from r²SCAN in VASP.", "check_against_measurements": {"summary": "Barriers for holes were compared with 18 photoemission values from three groups, mostly of simple oxides on GaN. A change of insulator within one group's values was 0.63 eV off, against 1.03 eV for predicting no change, but among the metal oxides alone it was hardly better than predicting no change. Barriers for electrons failed the same check (1.6 eV off, no better than no change), and oxynitrides, the interface's own dipole and the other properties are unchecked.", "properties": {"barrier for holes": {"bar": "missed, with an error in a change of 0.63 eV, where 0.5 was allowed and predicting no change gives 1.03", "least_change_taken_as_resolved": "0.65 eV"}}, "failed": {"barrier for electrons": "an error in a change of 1.63 eV, against a bar of 0.50 and 1.60 for predicting no change"}}, "known_limit": "Against 12 measured cases on GaN and SiC, ten of this method's conduction edges were within about 0.8 eV, as often high as low. MgO's was about 3 eV too low, and that of an oxide of Al and Ti 1.5 eV too high. So a change in the barrier for electrons between insulators was no better than predicting none.", "caveats": ["By our own rule, a cell is partly crystallised if its cations' strongest Bragg peak is over half a perfect crystal's. Glassy ones have 0.15 to 0.4 of it, and some lie between.", "The hybrid's gaps of these glasses can miss those of real films by about 2 eV either way. Silica's is 9.9 eV against a measured 8.9 (Afanas'ev and Stesmans, 2000), and MgO's barriers on GaN are 2.3 eV for holes and 0.1 for electrons, against a measured 1.2 and 2.8 (Supardan and colleagues, 2019)."], "quench_ps": 13.8, "partly_crystallised": false, "density_g_cm3": 2.324, "optical_permittivity_zz": 2.204, "gap_ev": {"r2scan": 4.929, "hse06": 6.038, "dielectric_dependent_pbe0": 8.849, "dielectric_dependent_pbe0_with_vibrations": 8.589}, "cations": {"Mg": {"anions_around": 4.375, "median_bond_angstrom": 1.993}, "Si": {"anions_around": 4.0, "median_bond_angstrom": 1.622}}, "largest_force_left_ev_angstrom": 0.022, "structure_from_learned_potential": {"lattice_angstrom": [[11.691, 0.0, 0.0], [0.0, 11.691, 0.0], [0.0, 0.0, 11.691]], "sites_fractional": [["Mg", 0.4125, 0.575, 0.1405], ["O", 0.8333, 0.1149, 0.7651], ["Si", 0.1809, 0.5439, 0.2792], ["O", 0.8411, 0.9795, 0.3762], ["Si", 0.9504, 0.2961, 0.5315], ["Si", 0.3819, 0.9412, 0.5203], ["Mg", 0.6938, 0.4375, 0.1908], ["O", 0.837, 0.5687, 0.13], ["O", 0.4309, 0.2891, 0.3971], ["O", 0.4862, 0.7409, 0.1067], ["O", 0.642, 0.48, 0.6058], ["Si", 0.5003, 0.0895, 0.1755], ["Si", 0.7598, 0.4191, 0.6444], ["O", 0.548, 0.6582, 0.5204], ["O", 0.8936, 0.711, 0.7036], ["O", 0.0595, 0.0396, 0.3778], ["O", 0.2828, 0.9756, 0.4306], ["Si", 0.1306, 0.5608, 0.9015], ["O", 0.2056, 0.9692, 0.2224], ["Mg", 0.6445, 0.0083, 0.9616], ["O", 0.7921, 0.2454, 0.0766], ["O", 0.4266, 0.4684, 0.532], ["Mg", 0.3677, 0.8753, 0.8344], ["Si", 0.4714, 0.3927, 0.0087], ["O", 0.0226, 0.5836, 0.819], ["O", 0.4503, 0.5237, 0.9531], ["O", 0.6049, 0.1267, 0.0865], ["O", 0.0982, 0.4441, 0.9664], ["O", 0.2229, 0.3047, 0.0883], ["O", 0.9075, 0.1755, 0.4743], ["Si", 0.6049, 0.7001, 0.1759], ["Si", 0.5206, 0.5456, 0.5993], ["O", 0.6653, 0.182, 0.8974], ["O", 0.503, 0.9191, 0.9406], ["O", 0.9044, 0.7608, 0.3734], ["Si", 0.1851, 0.9364, 0.6761], ["Si", 0.0348, 0.7415, 0.3288], ["O", 0.0428, 0.744, 0.1924], ["Si", 0.8909, 0.0228, 0.8549], ["O", 0.9033, 0.8813, 0.5625], ["O", 0.5853, 0.5661, 0.1834], ["O", 0.3874, 0.1517, 0.1353], ["Si", 0.9293, 0.0885, 0.3707], ["Mg", 0.1612, 0.2165, 0.6721], ["O", 0.0959, 0.8302, 0.6633], ["O", 0.9196, 0.7568, 0.0156], ["Mg", 0.3258, 0.2848, 0.2218], ["Si", 0.1514, 0.0715, 0.8805], ["Si", 0.956, 0.8311, 0.6786], ["Si", 0.1679, 0.9594, 0.3555], ["O", 0.2042, 0.2357, 0.3249], ["Si", 0.2076, 0.9506, 0.088], ["O", 0.6142, 0.2004, 0.4899], ["O", 0.7048, 0.8216, 0.4773], ["Si", 0.5805, 0.7685, 0.4419], ["Si", 0.3887, 0.3367, 0.5226], ["Si", 0.8878, 0.2654, 0.1758], ["O", 0.5014, 0.9511, 0.1613], ["Si", 0.3891, 0.5909, 0.8418], ["O", 0.8039, 0.6204, 0.9047], ["O", 0.8024, 0.9917, 0.9514], ["O", 0.2316, 0.4519, 0.3685], ["O", 0.4163, 0.4074, 0.1346], ["O", 0.6273, 0.322, 0.286], ["O", 0.4333, 0.2936, 0.9267], ["O", 0.2089, 0.0661, 0.0102], ["O", 0.2493, 0.3135, 0.5371], ["O", 0.0393, 0.355, 0.4373], ["O", 0.5975, 0.7512, 0.3049], ["O", 0.0972, 0.4706, 0.1884], ["O", 0.2096, 0.9535, 0.8183], ["O", 0.5359, 0.1147, 0.305], ["O", 0.0005, 0.2911, 0.101], ["O", 0.4481, 0.2619, 0.6239], ["Si", 0.0495, 0.7595, 0.0561], ["O", 0.4531, 0.0502, 0.5623], ["O", 0.0686, 0.6061, 0.3486], ["Si", 0.1086, 0.3728, 0.0835], ["Si", 0.5344, 0.1562, 0.5942], ["O", 0.1519, 0.0561, 0.6274], ["O", 0.0156, 0.0755, 0.8909], ["O", 0.2749, 0.6185, 0.2207], ["O", 0.4635, 0.5648, 0.7248], ["O", 0.8368, 0.3789, 0.5372], ["O", 0.8503, 0.3758, 0.2475], ["O", 0.615, 0.1155, 0.6984], ["O", 0.7069, 0.7415, 0.0902], ["O", 0.906, 0.1499, 0.2491], ["O", 0.3164, 0.8749, 0.0479], ["O", 0.0974, 0.8867, 0.0372], ["Si", 0.1735, 0.3309, 0.4132], ["Si", 0.8882, 0.6051, 0.7933], ["O", 0.9274, 0.9112, 0.7836], ["O", 0.125, 0.8287, 0.3838], ["O", 0.7233, 0.3112, 0.7224], ["O", 0.3882, 0.7232, 0.8634], ["Si", 0.7155, 0.1837, 0.7666], ["O", 0.3173, 0.8917, 0.6388], ["Si", 0.8344, 0.8607, 0.4461], ["Si", 0.6672, 0.2372, 0.0253], ["Si", 0.8156, 0.6674, 0.0369], ["Mg", 0.3069, 0.2104, 0.9837], ["O", 0.2537, 0.5469, 0.8377], ["O", 0.6136, 0.3653, 0.0357], ["O", 0.8337, 0.5014, 0.7241], ["O", 0.4728, 0.8537, 0.4654], ["Mg", 0.941, 0.5102, 0.245], ["O", 0.2111, 0.1839, 0.8319], ["O", 0.1313, 0.667, 0.9936], ["Si", 0.5622, 0.2383, 0.3653], ["Si", 0.4538, 0.8687, 0.0609], ["O", 0.0164, 0.2827, 0.6477]]}, "structure_after_r2scan": {"lattice_angstrom": [[11.477, 0.049, 0.247], [0.049, 11.972, 0.201], [0.247, 0.201, 11.685]], "sites_fractional": [["Mg", 0.4155, 0.5705, 0.1378], ["O", 0.8283, 0.1196, 0.7657], ["Si", 0.1776, 0.5438, 0.2757], ["O", 0.8366, 0.9833, 0.3835], ["Si", 0.9483, 0.2899, 0.5311], ["Si", 0.3826, 0.9404, 0.5102], ["Mg", 0.6887, 0.4319, 0.1875], ["O", 0.8423, 0.5715, 0.1363], ["O", 0.4373, 0.3077, 0.4016], ["O", 0.4836, 0.7446, 0.1264], ["O", 0.6471, 0.4841, 0.6061], ["Si", 0.4889, 0.0901, 0.1796], ["Si", 0.761, 0.4197, 0.6517], ["O", 0.5443, 0.6581, 0.5206], ["O", 0.889, 0.7122, 0.7095], ["O", 0.0585, 0.0367, 0.3808], ["O", 0.2862, 0.9755, 0.417], ["Si", 0.1317, 0.5683, 0.9], ["O", 0.1971, 0.9731, 0.2141], ["Mg", 0.6555, 0.0069, 0.9783], ["O", 0.7948, 0.2419, 0.0753], ["O", 0.4257, 0.4678, 0.549], ["Mg", 0.3742, 0.8743, 0.8667], ["Si", 0.4732, 0.394, 0.006], ["O", 0.029, 0.5849, 0.8112], ["O", 0.4571, 0.5272, 0.9577], ["O", 0.6077, 0.1225, 0.1], ["O", 0.0917, 0.4579, 0.9724], ["O", 0.2243, 0.3101, 0.0754], ["O", 0.9041, 0.1751, 0.4745], ["Si", 0.6063, 0.6949, 0.182], ["Si", 0.5225, 0.5469, 0.603], ["O", 0.659, 0.1771, 0.905], ["O", 0.5171, 0.9165, 0.9591], ["O", 0.9025, 0.7679, 0.3688], ["Si", 0.1901, 0.9313, 0.677], ["Si", 0.0346, 0.7436, 0.322], ["O", 0.0454, 0.751, 0.1856], ["Si", 0.8907, 0.0257, 0.8497], ["O", 0.9112, 0.8744, 0.5591], ["O", 0.584, 0.5638, 0.1875], ["O", 0.3829, 0.151, 0.1217], ["Si", 0.9271, 0.0886, 0.3741], ["Mg", 0.1637, 0.2088, 0.6629], ["O", 0.0917, 0.8341, 0.6836], ["O", 0.9188, 0.7572, 0.0095], ["Mg", 0.3225, 0.282, 0.2067], ["Si", 0.1622, 0.0687, 0.867], ["Si", 0.9492, 0.8322, 0.6839], ["Si", 0.1672, 0.9567, 0.3509], ["O", 0.2099, 0.2456, 0.3261], ["Si", 0.2029, 0.9533, 0.081], ["O", 0.6112, 0.1915, 0.4822], ["O", 0.7051, 0.8196, 0.4843], ["Si", 0.5842, 0.7673, 0.4431], ["Si", 0.3893, 0.3411, 0.5285], ["Si", 0.8851, 0.2637, 0.1761], ["O", 0.4879, 0.9537, 0.1788], ["Si", 0.3965, 0.596, 0.8473], ["O", 0.8091, 0.6108, 0.9106], ["O", 0.8164, 0.0034, 0.9642], ["O", 0.2294, 0.4598, 0.3714], ["O", 0.4179, 0.4055, 0.1347], ["O", 0.6283, 0.3019, 0.2686], ["O", 0.4329, 0.3063, 0.9201], ["O", 0.2087, 0.0665, 1.0], ["O", 0.2468, 0.3181, 0.5373], ["O", 0.0364, 0.3551, 0.4348], ["O", 0.6133, 0.7428, 0.3089], ["O", 0.0972, 0.465, 0.1934], ["O", 0.2285, 0.953, 0.8144], ["O", 0.5031, 0.1211, 0.3103], ["O", 0.0021, 0.2928, 0.1007], ["O", 0.4413, 0.2533, 0.6228], ["Si", 0.0494, 0.7645, 0.0489], ["O", 0.4512, 0.0438, 0.5626], ["O", 0.0621, 0.6086, 0.3417], ["Si", 0.1077, 0.3779, 0.0832], ["Si", 0.5298, 0.1499, 0.592], ["O", 0.1562, 0.0507, 0.6301], ["O", 0.0243, 0.0657, 0.8651], ["O", 0.2712, 0.6171, 0.2094], ["O", 0.4727, 0.5701, 0.7307], ["O", 0.8351, 0.3739, 0.5429], ["O", 0.8449, 0.3722, 0.2449], ["O", 0.6098, 0.1218, 0.7], ["O", 0.705, 0.7356, 0.0862], ["O", 0.9059, 0.1505, 0.2516], ["O", 0.3188, 0.8786, 0.0472], ["O", 0.0976, 0.8894, 0.026], ["Si", 0.1758, 0.3376, 0.4132], ["Si", 0.8905, 0.6014, 0.7926], ["O", 0.8979, 0.9129, 0.7785], ["O", 0.1267, 0.8262, 0.3755], ["O", 0.7165, 0.3155, 0.7338], ["O", 0.3977, 0.7239, 0.8704], ["Si", 0.7073, 0.1865, 0.7706], ["O", 0.3118, 0.8798, 0.6203], ["Si", 0.8357, 0.8618, 0.4485], ["Si", 0.667, 0.2326, 0.0308], ["Si", 0.8189, 0.6639, 0.0374], ["Mg", 0.3058, 0.2145, 0.9694], ["O", 0.2609, 0.5523, 0.8415], ["O", 0.615, 0.3602, 0.0323], ["O", 0.8377, 0.5006, 0.7248], ["O", 0.478, 0.8565, 0.4545], ["Mg", 0.9362, 0.5034, 0.2535], ["O", 0.2222, 0.1814, 0.8195], ["O", 0.1322, 0.6747, 0.9844], ["Si", 0.555, 0.2354, 0.3621], ["Si", 0.4561, 0.8708, 0.0794], ["O", 0.0143, 0.2704, 0.6446]]}, "run_times": ["r²SCAN and HSE06 on the channel's crystal in our DFT code (8 atoms): 8 s on 16 vCPUs (Intel Xeon).", "melt, quench and vibrations of the glass with PET-MAD, 6 runs (112 atoms): 4,597 to 8,632 s each on 4 vCPUs (AMD EPYC).", "r²SCAN relaxation of the glass in our DFT code, 6 runs (112 atoms): 106 to 1,488 s each on 16 vCPUs (AMD EPYC, Intel Xeon).", "levels of the glass in our DFT code, once with HSE06 and twice with dielectric-dependent PBE0, 6 runs (112 atoms): 199 to 477 s each on 16 vCPUs (AMD EPYC, Intel Xeon).", "melt and quench of the insulator on the channel with PET-MAD, 10 runs (292 atoms): 1,307 to 2,851 s each on 16 vCPUs (AMD EPYC).", "r²SCAN relaxation of the stack in our DFT code, 10 runs (388 atoms): 196 to 830 s each on 16 vCPUs (AMD EPYC, Intel Xeon)."]}